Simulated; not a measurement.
{"material": "amorphous Si₁O₀.₈N₀.₈ on Si₃Ge", "family": "amorphous insulators on silicon, germanium and other cubic channels", "design": {"channel": "Si3Ge", "host": "Si", "guest": null, "share": 0.2, "nitrogen": 0.5}, "what": "one periodic stack of amorphous Si₁O₀.₈N₀.₈ and Si₃Ge(001), with two interfaces", "formula": "Ge24N50O51Si119", "method": "A stack is periodic, with two abrupt interfaces on Si₃Ge(001), and has no native oxide, interlayer, hydrogen or fixed charge. The insulator has just enough extra anions to take the electrons of the faces' cut bonds. The channel is an unstrained, ordered cell of eight atoms, and not a random alloy. The insulator was melted and quenched between the faces by the learned potential PET-MAD, with every mass set to 25 u, under restraints that keep the channel whole, its back bonds free of anions, the anions apart and the film unpolarised. Then r²SCAN relaxed it for up to about eight steps at one k-point, with the channel's inner planes held, and lined up the two sides by the potentials at their atoms. The insulator's edges are medians over 5 cells of the glass alone, which PET-MAD quenched and r²SCAN relaxed. They are from PBE0 with 1/ε∞ of exact exchange, in one snapshot of PET-MAD's zero-point and 300 K vibrations. The channel's edges are HSE06's at r²SCAN's lattice, with the valence edge raised as spin–orbit coupling raises r²SCAN's. The code is our DFT code, but for the channel's lattice and spin–orbit shift and the glass's ε∞, which are VASP's.", "check_against_measurements": {"summary": "This method failed its check, against internal photoemission from one group on 12 channels and photoemission from seven groups on silicon. Between channels, a change in the insulator's conduction edge over the channel's valence edge was 0.68 eV off (root mean square), where 0.5 was allowed and predicting no change gives 0.70. A change of insulator was 0.69 eV off for electrons, against 0.64, and 0.87 for holes, against 0.92. Without silica, both were about twice as far off as predicting no change. Against internal photoemission, the conduction edges of insulators other than silica lay 0.5 eV too low on silicon, on average, and 0.5 eV too high on germanium. Barriers for holes were 0.7 eV too high on average, and Al₂O₃'s and HfO₂'s on silicon 0.9 to 2.3 eV too high. Nine of the alloy channels weren't compared, SiGe among them. The channel's gap, which the barrier for electrons subtracts, is unchecked, as are the density, the permittivity and the bonds.", "properties": {}}, "caveats": ["The potential feels no long-range field, and it sets where the ions near the interface end up, and so the interface's dipole. Melting eight pairs again in r²SCAN moved their mean barriers by up to 0.7 eV, and the standard errors leave that out.", "A stack has a gap if r²SCAN gives it over 0.3 eV at its one k-point. The others are averaged in, and the mean is unsound if they are the majority.", "By our own rule, a cell is partly crystallised if its cations' strongest Bragg peak is over half a perfect crystal's. Glassy ones have 0.15 to 0.4 of it, and some lie between.", "The hybrid's gaps of these glasses can miss those of real films by about 2 eV either way. Silica's is 9.9 eV against a measured 8.9 (Afanas'ev and Stesmans, 2000)."], "against_photoemission": "This very pair wasn't compared. In the check's SiO₂ on Si, the insulator's conduction edge over the channel's valence edge is 0.11 eV below the median of 3 series of measurements (whose values span 0.2 eV), and the barrier for holes is 1.13 eV above the median of 5 series of measurements (whose values span 0.5 eV). Nitrogen moves the valence edge, and this design may miss by another amount.", "this_stack": {"electron_barrier_ev": null, "hole_barrier_ev": null, "r2scan_gap_at_one_k_point_ev": 0.156}, "mean_of_all_stacks": {"electron_barrier_ev": null, "hole_barrier_ev": null, "percent_with_a_gap": 20.0}, "partly_crystallised": false, "strongest_bragg_peak_of_the_cations": 0.226, "mean_atom_of_the_channel_faces": {"bonds_to_insulator_anions": 1.875, "bonds_to_insulator_cations": 0.062, "bonds_along_the_face": 0.0, "share_with_under_four_bonds": 0.062}, "largest_force_left_ev_angstrom": 0.241, "quench_ps": 13.8, "structure_from_learned_potential": {"lattice_angstrom": [[10.99, 0.0, 0.0], [0.0, 10.99, 0.0], [0.0, 0.0, 32.047]], "sites_fractional": [["Si", 0.9694, 0.0162, 0.4311], ["Si", 0.2866, 0.2998, 0.4392], ["Si", 0.0408, 0.5437, 0.4281], ["Si", 0.2359, 0.7568, 0.4247], ["Si", 0.5075, 0.9993, 0.4381], ["Si", 0.714, 0.2099, 0.4363], ["Si", 0.5178, 0.4796, 0.4263], ["Si", 0.7957, 0.7801, 0.429], ["Ge", 0.1345, 0.3797, 0.3901], ["Si", 0.3798, 0.1319, 0.3944], ["Ge", 0.1156, 0.8959, 0.3864], ["Si", 0.3926, 0.6353, 0.39], ["Ge", 0.6316, 0.3545, 0.3835], ["Si", 0.8618, 0.1362, 0.3852], ["Ge", 0.6259, 0.8733, 0.3907], ["Si", 0.8914, 0.6359, 0.3844], ["Si", 0.0016, 0.2561, 0.3457], ["Ge", 0.2572, 0.0111, 0.3456], ["Si", 0.0056, 0.7599, 0.3412], ["Ge", 0.2593, 0.5071, 0.3449], ["Si", 0.4947, 0.2421, 0.343], ["Ge", 0.7478, 0.0006, 0.3432], ["Si", 0.506, 0.7533, 0.3438], ["Ge", 0.7576, 0.502, 0.3446], ["Si", 0.1236, 0.1264, 0.3001], ["Si", 0.3764, 0.3736, 0.3001], ["Si", 0.1236, 0.6264, 0.3001], ["Si", 0.3764, 0.8736, 0.3001], ["Si", 0.6236, 0.1264, 0.3001], ["Si", 0.8764, 0.3736, 0.3001], ["Si", 0.6236, 0.6264, 0.3001], ["Si", 0.8764, 0.8736, 0.3001], ["Si", 0.9986, 0.0014, 0.2581], ["Si", 0.2514, 0.2486, 0.2581], ["Si", 0.9986, 0.5014, 0.2581], ["Si", 0.2514, 0.7486, 0.2581], ["Si", 0.4986, 0.0014, 0.2581], ["Si", 0.7514, 0.2486, 0.2581], ["Si", 0.4986, 0.5014, 0.2581], ["Si", 0.7514, 0.7486, 0.2581], ["Ge", 0.1236, 0.3736, 0.2153], ["Si", 0.3764, 0.1264, 0.2153], ["Ge", 0.1236, 0.8736, 0.2153], ["Si", 0.3764, 0.6264, 0.2153], ["Ge", 0.6236, 0.3736, 0.2153], ["Si", 0.8764, 0.1264, 0.2153], ["Ge", 0.6236, 0.8736, 0.2153], ["Si", 0.8764, 0.6264, 0.2153], ["Si", 0.9986, 0.2486, 0.1715], ["Ge", 0.2514, 0.0014, 0.1715], ["Si", 0.9986, 0.7486, 0.1715], ["Ge", 0.2514, 0.5014, 0.1715], ["Si", 0.4986, 0.2486, 0.1715], ["Ge", 0.7514, 0.0014, 0.1715], ["Si", 0.4986, 0.7486, 0.1715], ["Ge", 0.7514, 0.5014, 0.1715], ["Si", 0.1236, 0.1264, 0.1286], ["Si", 0.3764, 0.3736, 0.1286], ["Si", 0.1236, 0.6264, 0.1286], ["Si", 0.3764, 0.8736, 0.1286], ["Si", 0.6236, 0.1264, 0.1286], ["Si", 0.8764, 0.3736, 0.1286], ["Si", 0.6236, 0.6264, 0.1286], ["Si", 0.8764, 0.8736, 0.1286], ["Si", 0.0023, 0.995, 0.0865], ["Si", 0.252, 0.249, 0.0891], ["Si", 0.9985, 0.5011, 0.0844], ["Si", 0.2522, 0.7474, 0.0856], ["Si", 0.502, 0.9974, 0.0864], ["Si", 0.7494, 0.2487, 0.0854], ["Si", 0.5042, 0.4958, 0.0857], ["Si", 0.7658, 0.7336, 0.0877], ["Ge", 0.1353, 0.3786, 0.0461], ["Si", 0.3784, 0.1319, 0.047], ["Ge", 0.1203, 0.8633, 0.0413], ["Si", 0.3685, 0.6112, 0.045], ["Ge", 0.6268, 0.3692, 0.0391], ["Si", 0.8776, 0.1226, 0.0457], ["Ge", 0.6265, 0.8493, 0.0506], ["Si", 0.883, 0.6209, 0.0356], ["Si", 0.0238, 0.2343, 0.0085], ["Ge", 0.2328, 0.0239, 0.0046], ["Si", 0.9876, 0.7639, 0.9902], ["Ge", 0.2541, 0.4916, 0.9916], ["Si", 0.469, 0.27, 0.9997], ["Ge", 0.7717, 0.9604, 0.0084], ["Si", 0.5221, 0.7055, 0.0076], ["Ge", 0.7399, 0.503, 0.9855], ["N", 0.0506, 0.7134, 0.9469], ["Si", 0.5319, 0.3068, 0.5623], ["O", 0.6395, 0.5375, 0.6117], ["O", 0.8846, 0.1012, 0.6504], ["Si", 0.9722, 0.6129, 0.664], ["Si", 0.891, 0.4842, 0.786], ["N", 0.6229, 0.0944, 0.4614], ["O", 0.4064, 0.6385, 0.59], ["O", 0.2207, 0.9444, 0.8755], ["Si", 0.1328, 0.7268, 0.6049], ["O", 0.265, 0.5662, 0.7155], ["Si", 0.2599, 0.0595, 0.9059], ["N", 0.6335, 0.9098, 0.5271], ["N", 0.5436, 0.1624, 0.6865], ["O", 0.594, 0.4816, 0.7942], ["Si", 0.7372, 0.7898, 0.5246], ["N", 0.7905, 0.4427, 0.9279], ["Si", 0.6363, 0.1305, 0.9412], ["Si", 0.7028, 0.4147, 0.4984], ["Si", 0.9231, 0.2632, 0.746], ["N", 0.4389, 0.0963, 0.6093], ["Si", 0.5736, 0.109, 0.7894], ["N", 0.0033, 0.2572, 0.6995], ["O", 0.9565, 0.3156, 0.9728], ["Si", 0.7763, 0.0109, 0.6389], ["O", 0.2013, 0.2304, 0.7812], ["Si", 0.0796, 0.7064, 0.8214], ["N", 0.9101, 0.4762, 0.6731], ["N", 0.2859, 0.9817, 0.9514], ["O", 0.9244, 0.2445, 0.8958], ["Si", 0.7661, 0.5041, 0.8768], ["Si", 0.8103, 0.9833, 0.7576], ["O", 0.656, 0.4515, 0.6847], ["O", 0.6294, 0.492, 0.4616], ["O", 0.6219, 0.0932, 0.8924], ["N", 0.4096, 0.7649, 0.5229], ["Si", 0.1389, 0.9671, 0.834], ["Si", 0.554, 0.8382, 0.8012], ["N", 0.2807, 0.0924, 0.7157], ["N", 0.86, 0.8438, 0.7454], ["N", 0.6801, 0.7577, 0.9191], ["N", 0.9059, 0.1016, 0.7401], ["N", 0.9715, 0.5213, 0.4734], ["O", 0.6691, 0.9849, 0.9599], ["Si", 0.1381, 0.3463, 0.803], ["Si", 0.1563, 0.6869, 0.9135], ["O", 0.62, 0.5238, 0.8731], ["O", 0.7971, 0.0854, 0.5248], ["O", 0.8739, 0.7884, 0.5468], ["Si", 0.3664, 0.8546, 0.9398], ["N", 0.4142, 0.4858, 0.6529], ["Si", 0.0243, 0.3639, 0.6636], ["O", 0.9969, 0.3168, 0.6175], ["N", 0.3852, 0.2743, 0.5523], ["O", 0.2918, 0.7387, 0.9236], ["N", 0.4741, 0.9364, 0.6831], ["O", 0.4083, 0.3907, 0.4411], ["N", 0.514, 0.1817, 0.9623], ["Si", 0.2992, 0.4435, 0.687], ["Si", 0.4245, 0.8119, 0.7122], ["N", 0.7769, 0.2871, 0.48], ["Si", 0.2717, 0.3616, 0.5288], ["O", 0.714, 0.9603, 0.6804], ["Si", 0.0478, 0.1947, 0.8753], ["Si", 0.8928, 0.1833, 0.5025], ["N", 0.4913, 0.801, 0.7576], ["Si", 0.9268, 0.8129, 0.5934], ["N", 0.0218, 0.0635, 0.8487], ["O", 0.1502, 0.6427, 0.4382], ["N", 0.7895, 0.5148, 0.5305], ["N", 0.1491, 0.6366, 0.864], ["O", 0.8334, 0.6359, 0.8718], ["O", 0.1647, 0.3523, 0.5643], ["O", 0.1645, 0.4156, 0.6659], ["Si", 0.3743, 0.8979, 0.4935], ["N", 0.4119, 0.6151, 0.8364], ["N", 0.5678, 0.3122, 0.6149], ["Si", 0.5671, 0.4455, 0.6434], ["Si", 0.5946, 0.0162, 0.7034], ["Si", 0.7836, 0.4643, 0.7103], ["N", 0.2265, 0.2953, 0.4853], ["Si", 0.4068, 0.1192, 0.5565], ["O", 0.3191, 0.5084, 0.527], ["O", 0.2631, 0.8445, 0.465], ["N", 0.6363, 0.7358, 0.8301], ["O", 0.3565, 0.3256, 0.7095], ["Si", 0.5296, 0.8107, 0.5545], ["O", 0.1152, 0.122, 0.5936], ["O", 0.115, 0.1303, 0.991], ["N", 0.0036, 0.3725, 0.7766], ["N", 0.4803, 0.8153, 0.9724], ["O", 0.6106, 0.6049, 0.9861], ["O", 0.4914, 0.8611, 0.6002], ["O", 0.2003, 0.6886, 0.7925], ["Si", 0.4206, 0.9551, 0.6315], ["Si", 0.2832, 0.1135, 0.7694], ["N", 0.9789, 0.6745, 0.6164], ["N", 0.4354, 0.1498, 0.7665], ["N", 0.2611, 0.8266, 0.7141], ["O", 0.8821, 0.8964, 0.4404], ["Si", 0.3755, 0.6329, 0.6395], ["N", 0.3576, 0.01, 0.5276], ["N", 0.6397, 0.6996, 0.5531], ["O", 0.1044, 0.3065, 0.85], ["Si", 0.9744, 0.1053, 0.6911], ["O", 0.3717, 0.3733, 0.9881], ["Si", 0.8653, 0.5967, 0.4947], ["O", 0.8844, 0.87, 0.9836], ["O", 0.4789, 0.9097, 0.9055], ["N", 0.2208, 0.6746, 0.6452], ["Si", 0.0621, 0.2554, 0.5775], ["O", 0.8171, 0.0004, 0.8081], ["N", 0.8249, 0.5764, 0.7446], ["O", 0.6753, 0.092, 0.6162], ["N", 0.2685, 0.9488, 0.638], ["O", 0.8215, 0.8896, 0.6154], ["N", 0.033, 0.6827, 0.7062], ["N", 0.5945, 0.4223, 0.5378], ["N", 0.038, 0.8531, 0.8242], ["O", 0.1904, 0.6828, 0.561], ["N", 0.983, 0.1162, 0.4686], ["N", 0.7895, 0.3526, 0.7489], ["Si", 0.5976, 0.8583, 0.9393], ["Si", 0.5029, 0.0306, 0.8721], ["Si", 0.7428, 0.7552, 0.8727], ["Si", 0.1284, 0.9973, 0.6209], ["N", 0.8065, 0.4351, 0.8288], ["O", 0.3807, 0.1095, 0.8811], ["Si", 0.6626, 0.5494, 0.5616], ["N", 0.5341, 0.9828, 0.8235], ["O", 0.5712, 0.1592, 0.5434], ["O", 0.836, 0.8723, 0.8715], ["Si", 0.8572, 0.3036, 0.9354], ["Si", 0.688, 0.3631, 0.7984], ["Si", 0.6568, 0.0613, 0.5138], ["Si", 0.2724, 0.5924, 0.825], ["Si", 0.2267, 0.9671, 0.6905], ["O", 0.7625, 0.1993, 0.9511], ["O", 0.2315, 0.0022, 0.7969], ["Si", 0.5566, 0.5851, 0.8309], ["O", 0.96, 0.2453, 0.5419], ["O", 0.4478, 0.7093, 0.6746], ["N", 0.0705, 0.8714, 0.5961], ["Si", 0.9112, 0.7075, 0.7459], ["N", 0.7795, 0.7181, 0.4786], ["O", 0.1564, 0.1614, 0.9087], ["O", 0.9696, 0.6334, 0.7945], ["Si", 0.9168, 0.9478, 0.8391], ["Si", 0.411, 0.188, 0.7147], ["N", 0.6539, 0.0238, 0.752], ["Si", 0.5572, 0.1693, 0.6332], ["O", 0.2287, 0.4593, 0.8072], ["Si", 0.3282, 0.645, 0.546], ["Si", 0.1926, 0.6922, 0.7001], ["N", 0.6415, 0.2274, 0.81], ["N", 0.0805, 0.0041, 0.6741]]}, "structure_after_r2scan": {"lattice_angstrom": [[10.99, 0.0, 0.0], [0.0, 10.99, 0.0], [0.0, 0.0, 32.047]], "sites_fractional": [["Si", 0.9632, 0.0153, 0.4305], ["Si", 0.2801, 0.3007, 0.4382], ["Si", 0.0318, 0.546, 0.4289], ["Si", 0.2301, 0.7558, 0.4238], ["Si", 0.5, 0.0, 0.4383], ["Si", 0.7072, 0.2123, 0.4358], ["Si", 0.5111, 0.4792, 0.4254], ["Si", 0.7873, 0.7796, 0.428], ["Ge", 0.1251, 0.3813, 0.3898], ["Si", 0.3753, 0.1312, 0.3936], ["Ge", 0.1116, 0.8967, 0.3855], ["Si", 0.3881, 0.6357, 0.3896], ["Ge", 0.6281, 0.3557, 0.3824], ["Si", 0.8566, 0.1387, 0.3849], ["Ge", 0.6199, 0.8757, 0.3901], ["Si", 0.8836, 0.635, 0.3838], ["Si", 0.9987, 0.2544, 0.345], ["Ge", 0.2555, 0.0098, 0.3447], ["Si", 0.0028, 0.7576, 0.3415], ["Ge", 0.2569, 0.5055, 0.3452], ["Si", 0.4921, 0.2404, 0.3428], ["Ge", 0.7467, 0.9997, 0.3431], ["Si", 0.5035, 0.752, 0.3435], ["Ge", 0.7555, 0.5004, 0.3437], ["Si", 0.1236, 0.1264, 0.3001], ["Si", 0.3764, 0.3736, 0.3001], ["Si", 0.1236, 0.6264, 0.3001], ["Si", 0.3764, 0.8736, 0.3001], ["Si", 0.6236, 0.1264, 0.3001], ["Si", 0.8764, 0.3736, 0.3001], ["Si", 0.6236, 0.6264, 0.3001], ["Si", 0.8764, 0.8736, 0.3001], ["Si", 0.9986, 0.0014, 0.2581], ["Si", 0.2514, 0.2486, 0.2581], ["Si", 0.9986, 0.5014, 0.2581], ["Si", 0.2514, 0.7486, 0.2581], ["Si", 0.4986, 0.0014, 0.2581], ["Si", 0.7514, 0.2486, 0.2581], ["Si", 0.4986, 0.5014, 0.2581], ["Si", 0.7514, 0.7486, 0.2581], ["Ge", 0.1236, 0.3736, 0.2153], ["Si", 0.3764, 0.1264, 0.2153], ["Ge", 0.1236, 0.8736, 0.2153], ["Si", 0.3764, 0.6264, 0.2153], ["Ge", 0.6236, 0.3736, 0.2153], ["Si", 0.8764, 0.1264, 0.2153], ["Ge", 0.6236, 0.8736, 0.2153], ["Si", 0.8764, 0.6264, 0.2153], ["Si", 0.9986, 0.2486, 0.1715], ["Ge", 0.2514, 0.0014, 0.1715], ["Si", 0.9986, 0.7486, 0.1715], ["Ge", 0.2514, 0.5014, 0.1715], ["Si", 0.4986, 0.2486, 0.1715], ["Ge", 0.7514, 0.0014, 0.1715], ["Si", 0.4986, 0.7486, 0.1715], ["Ge", 0.7514, 0.5014, 0.1715], ["Si", 0.1236, 0.1264, 0.1286], ["Si", 0.3764, 0.3736, 0.1286], ["Si", 0.1236, 0.6264, 0.1286], ["Si", 0.3764, 0.8736, 0.1286], ["Si", 0.6236, 0.1264, 0.1286], ["Si", 0.8764, 0.3736, 0.1286], ["Si", 0.6236, 0.6264, 0.1286], ["Si", 0.8764, 0.8736, 0.1286], ["Si", 0.0015, 0.9948, 0.0862], ["Si", 0.2547, 0.2458, 0.0892], ["Si", 0.9923, 0.5069, 0.0849], ["Si", 0.2469, 0.7526, 0.0864], ["Si", 0.5019, 0.9968, 0.0861], ["Si", 0.7481, 0.249, 0.0849], ["Si", 0.5087, 0.4918, 0.0857], ["Si", 0.7635, 0.7356, 0.087], ["Ge", 0.1127, 0.3648, 0.0493], ["Si", 0.3761, 0.1272, 0.0459], ["Ge", 0.1178, 0.865, 0.0396], ["Si", 0.3779, 0.6261, 0.0485], ["Ge", 0.6259, 0.3661, 0.0364], ["Si", 0.872, 0.1182, 0.0451], ["Ge", 0.6263, 0.8517, 0.0486], ["Si", 0.878, 0.6228, 0.034], ["Si", 0.0128, 0.2255, 0.006], ["Ge", 0.2297, 0.0242, 0.0029], ["Si", 0.9837, 0.7633, 0.9899], ["Ge", 0.2687, 0.4722, 0.013], ["Si", 0.4667, 0.263, 0.9996], ["Ge", 0.771, 0.9588, 0.0059], ["Si", 0.5229, 0.7098, 0.0054], ["Ge", 0.735, 0.5057, 0.9841], ["N", 0.0498, 0.7052, 0.9479], ["Si", 0.517, 0.3112, 0.5609], ["O", 0.6231, 0.5417, 0.6105], ["O", 0.8719, 0.1049, 0.6482], ["Si", 0.9563, 0.6173, 0.6631], ["Si", 0.8763, 0.4858, 0.7838], ["N", 0.616, 0.0958, 0.4603], ["O", 0.3917, 0.6438, 0.5894], ["O", 0.2066, 0.9426, 0.8743], ["Si", 0.1172, 0.732, 0.6041], ["O", 0.2487, 0.5692, 0.7142], ["Si", 0.249, 0.0585, 0.9039], ["N", 0.6204, 0.9132, 0.5265], ["N", 0.5264, 0.1661, 0.6849], ["O", 0.5815, 0.4845, 0.7935], ["Si", 0.7232, 0.7928, 0.5236], ["N", 0.7823, 0.4431, 0.9267], ["Si", 0.6269, 0.1321, 0.9398], ["Si", 0.6938, 0.4184, 0.498], ["Si", 0.9095, 0.2665, 0.7444], ["N", 0.4242, 0.0993, 0.6073], ["Si", 0.5603, 0.1127, 0.7878], ["N", 0.9873, 0.2611, 0.6976], ["O", 0.9493, 0.3139, 0.9717], ["Si", 0.7614, 0.0176, 0.6369], ["O", 0.1871, 0.2316, 0.7817], ["Si", 0.0674, 0.7089, 0.8184], ["N", 0.8938, 0.48, 0.6719], ["N", 0.2787, 0.9817, 0.9494], ["O", 0.9111, 0.2379, 0.8959], ["Si", 0.7559, 0.5054, 0.8751], ["Si", 0.7958, 0.9875, 0.7561], ["O", 0.6397, 0.4546, 0.6836], ["O", 0.6203, 0.494, 0.4605], ["O", 0.6133, 0.0948, 0.8909], ["N", 0.3955, 0.769, 0.5225], ["Si", 0.1272, 0.9681, 0.832], ["Si", 0.5406, 0.8388, 0.8005], ["N", 0.2656, 0.0963, 0.7148], ["N", 0.8437, 0.8473, 0.7439], ["N", 0.675, 0.7589, 0.9193], ["N", 0.891, 0.1054, 0.7383], ["N", 0.963, 0.5277, 0.4741], ["O", 0.6613, 0.9869, 0.9585], ["Si", 0.1227, 0.349, 0.8022], ["Si", 0.1455, 0.6991, 0.91], ["O", 0.6095, 0.5256, 0.8724], ["O", 0.7839, 0.0902, 0.5254], ["O", 0.8601, 0.7875, 0.5456], ["Si", 0.3596, 0.855, 0.938], ["N", 0.3974, 0.4898, 0.6516], ["Si", 0.0082, 0.3691, 0.6622], ["O", 0.9813, 0.3226, 0.6159], ["N", 0.3713, 0.2777, 0.5497], ["O", 0.284, 0.7387, 0.9221], ["N", 0.46, 0.9397, 0.6818], ["O", 0.4042, 0.3865, 0.4392], ["N", 0.5014, 0.182, 0.9592], ["Si", 0.2827, 0.4471, 0.6858], ["Si", 0.4107, 0.8155, 0.7112], ["N", 0.7684, 0.2905, 0.479], ["Si", 0.2577, 0.3668, 0.5279], ["O", 0.6999, 0.9667, 0.6783], ["Si", 0.0348, 0.1948, 0.8737], ["Si", 0.8806, 0.1851, 0.5024], ["N", 0.4808, 0.8035, 0.7562], ["Si", 0.9121, 0.8179, 0.5924], ["N", 0.0104, 0.0651, 0.8462], ["O", 0.1449, 0.641, 0.4361], ["N", 0.7774, 0.5199, 0.53], ["N", 0.137, 0.6434, 0.8617], ["O", 0.823, 0.6372, 0.8705], ["O", 0.1511, 0.3568, 0.5632], ["O", 0.1487, 0.4202, 0.664], ["Si", 0.3628, 0.9, 0.4926], ["N", 0.3997, 0.6187, 0.8351], ["N", 0.55, 0.3172, 0.6135], ["Si", 0.5504, 0.45, 0.6424], ["Si", 0.58, 0.0207, 0.7019], ["Si", 0.7684, 0.4682, 0.7089], ["N", 0.2131, 0.3058, 0.483], ["Si", 0.3927, 0.1228, 0.5548], ["O", 0.3051, 0.5132, 0.5261], ["O", 0.2534, 0.8452, 0.4634], ["N", 0.6236, 0.7378, 0.8298], ["O", 0.3392, 0.3295, 0.7086], ["Si", 0.5158, 0.813, 0.5541], ["O", 0.1025, 0.1269, 0.5927], ["O", 0.115, 0.1336, 0.9888], ["N", 0.9911, 0.3757, 0.7746], ["N", 0.4729, 0.8156, 0.9706], ["O", 0.6002, 0.6004, 0.9848], ["O", 0.4777, 0.8653, 0.5993], ["O", 0.1886, 0.6895, 0.7898], ["Si", 0.4059, 0.9591, 0.6305], ["Si", 0.2703, 0.1167, 0.7684], ["N", 0.9637, 0.6807, 0.6156], ["N", 0.4221, 0.1536, 0.7653], ["N", 0.2477, 0.8303, 0.713], ["O", 0.8795, 0.8926, 0.436], ["Si", 0.3588, 0.6372, 0.6389], ["N", 0.3449, 0.0164, 0.5243], ["N", 0.6256, 0.7021, 0.5515], ["O", 0.0847, 0.3114, 0.8493], ["Si", 0.9599, 0.1089, 0.6896], ["O", 0.3673, 0.3717, 0.9882], ["Si", 0.857, 0.6034, 0.4958], ["O", 0.886, 0.8738, 0.9802], ["O", 0.4723, 0.9104, 0.9036], ["N", 0.2044, 0.6787, 0.6443], ["Si", 0.0491, 0.26, 0.577], ["O", 0.8035, 0.0041, 0.8065], ["N", 0.8102, 0.58, 0.7432], ["O", 0.6607, 0.1002, 0.6147], ["N", 0.2539, 0.9526, 0.6368], ["O", 0.8048, 0.8987, 0.6114], ["N", 0.0179, 0.6867, 0.7052], ["N", 0.5834, 0.4247, 0.5365], ["N", 0.0261, 0.8556, 0.821], ["O", 0.1754, 0.6877, 0.5601], ["N", 0.9679, 0.1111, 0.4691], ["N", 0.7758, 0.3569, 0.7481], ["Si", 0.59, 0.8611, 0.9374], ["Si", 0.4942, 0.0333, 0.8703], ["Si", 0.7327, 0.7566, 0.8719], ["Si", 0.1142, 0.0011, 0.6199], ["N", 0.7944, 0.4365, 0.8273], ["O", 0.3696, 0.1083, 0.8792], ["Si", 0.6492, 0.5522, 0.5608], ["N", 0.5227, 0.9847, 0.8218], ["O", 0.5566, 0.1635, 0.5414], ["O", 0.826, 0.8737, 0.8696], ["Si", 0.847, 0.3035, 0.9346], ["Si", 0.6749, 0.3658, 0.7976], ["Si", 0.6445, 0.0648, 0.5137], ["Si", 0.2604, 0.5953, 0.8229], ["Si", 0.2122, 0.9704, 0.6896], ["O", 0.7508, 0.2024, 0.9518], ["O", 0.2232, 0.0036, 0.7961], ["Si", 0.5447, 0.5874, 0.8305], ["O", 0.9496, 0.2489, 0.5406], ["O", 0.4328, 0.7129, 0.6736], ["N", 0.0555, 0.8769, 0.5944], ["Si", 0.8964, 0.7109, 0.7446], ["N", 0.7687, 0.722, 0.4776], ["O", 0.1458, 0.1609, 0.9062], ["O", 0.9565, 0.6361, 0.7926], ["Si", 0.9046, 0.9497, 0.8367], ["Si", 0.3954, 0.1925, 0.7136], ["N", 0.6409, 0.0306, 0.75], ["Si", 0.5407, 0.1741, 0.6318], ["O", 0.2143, 0.4613, 0.8071], ["Si", 0.3132, 0.6496, 0.5458], ["Si", 0.1772, 0.6962, 0.6995], ["N", 0.6265, 0.2306, 0.8096], ["N", 0.0664, 0.008, 0.6727]]}, "definitions": "The barrier for holes is the channel's valence edge less the insulator's, and that for electrons is the insulator's conduction edge less the channel's. By our own rule, the glass's valence edge passes over one filled level for every 20 anions, which in oxides usually puts it 0.2 to 0.7 eV under the highest, and with nitrogen can put it further. Its conduction edge passes over up to as many empty levels that are spread over fewer than ten atoms.", "notes_on_the_results": {"why_null": "Most of this design's stacks have no gap, so charge can cross their interfaces and pin the line-up. The mean barriers are left null, as are those of each stack with no gap."}, "run_times": ["r²SCAN and HSE06 on the channel's crystal in our DFT code (8 atoms): 120 s on 16 vCPUs (Intel Xeon).", "melt, quench and vibrations of the glass with PET-MAD, 6 runs (125 atoms): 1,807 to 3,124 s each on 4 vCPUs (AMD EPYC).", "r²SCAN relaxation of the glass in our DFT code, 5 runs (125 atoms): 89 to 434 s each on 16 vCPUs (AMD EPYC).", "levels of the glass in our DFT code, once with HSE06 and twice with dielectric-dependent PBE0, 5 runs (125 atoms): 281 to 481 s each on 16 vCPUs (AMD EPYC, Intel Xeon).", "r²SCAN relaxation of the glass in our DFT code, with no result: 279 s on 16 vCPUs (AMD EPYC).", "melt and quench of the insulator on the channel with PET-MAD, 10 runs (244 atoms): 1,077 to 2,234 s each on 16 vCPUs (AMD EPYC).", "r²SCAN relaxation of the stack in our DFT code, 10 runs (244 atoms): 136 to 383 s each on 16 vCPUs (Intel Xeon)."]}